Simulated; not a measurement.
{"formula": "GaP", "space_group": "F-43m", "property": "point defect", "of": {"defect": "C on P's site"}, "method": {"name": "r²SCAN supercell at one k-point, searched from several starting structures in PBEsol, corrected for its size, and set against HSE06's band edges, with the energies of the states that are stable or nearly so from a larger supercell of 128 atoms", "program": "VASP 6.6.1, with our DFT code for the band edges and the permittivity, and pydefect 0.10.1 for the correction", "known_error": "Twenty-four acceptors' levels were 0.26 eV from measured ones on average, and mostly too deep; formation energies were 0.5 eV off for Schottky and Frenkel pairs, nearly all in halides, and a like calculation of neutral oxygen vacancies was 0.8 eV off; those tests had no larger supercell, with which 21 acceptors' error fell from 0.22 to 0.16 eV."}, "notes": ["Charges from +1 to −1 were calculated, in a supercell of 54 atoms whose images lie 11.6 Å apart. There, at one mean-value k-point, away from Γ, VASP relaxed eight defect structures with PBEsol, and then, with r²SCAN, the best at each charge that the defect held. A relaxation stops, often at its first step in the second functional, once it is predicted to gain under 4 meV more in the first or 8 meV in the second, and that gain is counted. One that runs out of steps may have up to 50 meV left. The size correction (after Kumagai and Oba) uses a static permittivity of 11.4.", "Only the nearest neighbours are listed, so longer bonds may be left out.", "The remaining notes are on the crystal's structure and ground state.", "The gap in r²SCAN is typically 20 to 30% too narrow, by our tests."], "caution": "Some of these results are doubtful; see the notes after them.", "structure": {"cell": {"a": 5.452}, "sites": [["Ga", "4a", 0, 0, 0], ["P", "4c", 0.25, 0.25, 0.25]], "relaxed_in": "r²SCAN", "starting_structure": "a measured one from the Crystallography Open Database"}, "values": {"host_band_gap_eV": 2.27, "stable_charges": [0, -1], "transition_levels": [{"charges": "0/-1", "above_valence_band_eV": 0.06, "below_conduction_band_eV": 2.21, "kind": "shallow acceptor"}], "formation_energy_with_fermi_level_at_valence_band_top_eV": {"0": 2.3, "-1": 2.36}, "formation_energy_with_fermi_level_in_mid_gap_eV": 1.23, "growth_for_these_energies": {"favours_the_defect": "most", "chemical_potentials_from_elements_at_0_K_eV": {"C": 0.0, "P": -1.05}, "in_equilibrium_with": ["elemental C", "elemental Ga"]}}, "measured": ["Measured on GaP (F-43m): defect level above the valence band 54 meV (for C, acceptor, P site).", "Measured on GaP (F-43m): defect level above the valence band 54 meV (for C, acceptor, P site, low temperature).", "Measured on GaP (zincblende, F-43m): defect level above the valence band 0.0543 eV (for C, acceptor, P site).", "Measured on GaP (zincblende, F-43m): defect level above the valence band 0.0543 eV (for C, shallow acceptor, P site)."], "ground_state": {"method": "r²SCAN", "program": "our DFT code", "energy_above_hull_meV_per_atom": 0, "magnetic_order": "none"}, "notes_on_the_results": {"notes": ["Aligned by the mean electrostatic potential, HSE06's valence-band top lies 0.25 eV below r²SCAN's, and its conduction-band bottom 0.16 eV above r²SCAN's, whose gap is 1.85 eV with the supercell's settings. Unless it is said below, a deep level stays put while those edges move, so its depth changes by that edge's shift.", "With r²SCAN, VASP also relaxed the states that are stable or nearly so in a larger supercell, of 128 atoms whose images lie 15.4 Å apart, and corrected them likewise. That changed their energies by −0.08 eV at −1. The results include those changes, while the structures and any other state's energy are the first cell's. Counting from the valence-band top, the first cell alone gave (0/−1) shallow, about 0.059 eV from the valence-band top by a hydrogen-like model.", "The level (0/−1) is shallow: no deeper state of its hole was found by a search that began in PBEsol, and a hydrogen-like model with a calculated band mass of 0.56 free-electron masses binds it by roughly 0.059 eV.", "At a charge of −1, it has 4 Ga at 2.05 Å, where P had 4 Ga at 2.36 Å.", "With the Fermi level at the valence-band top, the formation energy is 3.91 eV at a charge of +1. By these runs that charge is never stable, and in a larger cell the defect may not keep it."]}, "run_times": {"this_property": ["Our DFT code, r²SCAN single point (2 atoms, 6×6×6 k-mesh): 5 s on 4 vCPUs (Intel Xeon).", "Our DFT code, HSE06 single point with band energies (2 atoms, 6×6×6 k-mesh, bands at 2 k-points): 8 s on 16 vCPUs (AMD EPYC).", "Our DFT code, r²SCAN single point with band energies (2 atoms, 432 k-points, bands at 4 k-points): 2 s on 4 vCPUs (AMD EPYC 9R45).", "Our DFT code, r²SCAN DFPT Γ-point phonons, permittivity and Born charges with their ground state (2 atoms, 7×7×7 k-mesh, 12×12×12 k-mesh for the density and further k-points of its own for the field's response): 9 s on 4 vCPUs (Intel Xeon 6975P-C).", "pydefect, finite-size charge corrections, 8 runs: 2 to 3 s each on 4 vCPUs (AMD EPYC), summing to 18 s.", "Its runs, timed or not, include those on the perfect crystal, and any on an element, but not those behind its hull of competing phases."]}}